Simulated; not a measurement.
{"material": "amorphous Y₀.₇Al₀.₃O₁.₀₉N₀.₂₇ on monolayer WS₂", "family": "amorphous insulators on monolayer channels", "design": {"channel": "WS2", "host": "Y", "guest": "Al", "share": 0.3, "nitrogen": 0.2}, "what": "one periodic stack of amorphous Y₀.₇Al₀.₃O₁.₀₉N₀.₂₇ and monolayer WS₂, with two interfaces", "formula": "Al15W12Y35H8N14O58S24", "method": "A stack is periodic, with one perfect trigonal prismatic sheet of 12 formula units between the two faces of a film of the insulator. The film was melted and quenched alone by the learned potential PET-MAD, with every mass set to 25 u, and four hydrogens on each face, which extra anions balance (two H₂O in an oxide). Restraints kept it within 21 Å, the anions apart, and each hydrogen on an anion near its face. That potential, with D3's dispersion, laid the sheet on the film and set the stack's height. Then r²SCAN+rVV10 relaxed its atoms for up to about eight steps at Γ, and r²SCAN at one other k-point lined up the sheet and the film's middle by the potentials at their atoms. The insulator's edges are medians over 6 cells of the glass alone, which PET-MAD quenched and r²SCAN relaxed. They are from PBE0 with 1/ε∞ of exact exchange, in one snapshot of PET-MAD's zero-point and 300 K vibrations. The sheet is cut from the 2H crystal, as r²SCAN+rVV10 relaxes that. Its edges are the free sheet's in HSE06, each moved as spin–orbit coupling moves r²SCAN's. The code is our DFT code, but for the crystal, the spin–orbit shifts and the glass's ε∞, which are VASP's.", "check_against_measurements": {"summary": "This method failed its check, against 20 barriers for holes by photoemission on MoS₂ and WS₂ of one or more layers. A change of insulator was 1.31 eV off (root mean square), where 0.5 was allowed and predicting no change gives 1.28. The values were 1.0 eV off, and the worst, one each of TiO₂ and ZnO, 2.5 eV. Three changes of channel on silica were 0.95 eV off, against 0.57. Six conduction edges by internal photoemission were from 0.4 eV too low to 1.4 eV too high. These figures are from before hydrogen was tethered to the anions in the melt. The channel's gap, which the barrier for electrons subtracts, is unchecked, as are the density, the permittivity and the bonds.", "properties": {}}, "caveats": ["The barriers rest on the dipoles of the film's faces, which the potential and the assumed amount of hydrogen set, and the standard errors leave that out. The potential feels no long-range field, and nothing keeps a film unpolarised. So a stack's barriers are for the film's middle, between faces whose own can differ by 2 eV. An insulator that is grown on a sheet may meet it quite differently, and its screening of the sheet's gap isn't included.", "A stack has a gap if r²SCAN gives it over 0.3 eV at its one k-point. The others are averaged in, and the mean is unsound if they are the majority.", "By our own rule, a cell is partly crystallised if its cations' strongest Bragg peak is over half a perfect crystal's. Glassy ones have 0.15 to 0.4 of it, and some lie between.", "The hybrid's gaps of these glasses can miss those of real films by about 2 eV either way. Silica's is 9.9 eV against a measured 8.9 (Afanas'ev and Stesmans, 2000).", "The quick quench leaves defects in some films, such as molecules of water, or silicon with under four anions."], "against_photoemission": "This very pair wasn't compared. In the check's Y₂O₃ on monolayer WS₂, the barrier for holes is 1.40 eV below one group's measured value. Nitrogen moves the valence edge, and this design may miss by another amount.", "this_stack": {"electron_barrier_ev": 2.104, "hole_barrier_ev": 0.267, "r2scan_gap_at_one_k_point_ev": 1.258}, "mean_of_all_stacks": {"electron_barrier_ev": 2.818, "hole_barrier_ev": -0.444, "percent_with_a_gap": 75.0}, "partly_crystallised": false, "strongest_bragg_peak_of_the_cations": 0.207, "closest_pair_across_without_hydrogen": {"atoms": "S–O", "angstrom": 2.95}, "hydrogens_on_no_anion": 0, "oxygens_with_two_or_more_hydrogens": 0, "quench_ps": 15.0, "structure_from_learned_potential": {"lattice_angstrom": [[10.97, 0.0, 0.0], [-5.485, 9.5, 0.0], [0.0, 0.0, 26.304]], "sites_fractional": [["W", 0.1816, 0.6765, 0.0482], ["S", 0.8496, 0.3444, 0.9895], ["S", 0.8483, 0.3443, 0.1086], ["W", 0.3498, 0.0104, 0.0493], ["S", 0.0151, 0.6761, 0.9888], ["S", 0.0157, 0.6781, 0.1082], ["W", 0.1828, 0.1775, 0.0504], ["S", 0.8494, 0.844, 0.9881], ["S", 0.8473, 0.8444, 0.1036], ["W", 0.3488, 0.511, 0.0488], ["S", 0.0195, 0.1785, 0.9903], ["S", 0.0131, 0.1758, 0.1084], ["W", 0.5158, 0.8437, 0.0474], ["S", 0.1804, 0.5082, 0.9894], ["S", 0.1817, 0.5111, 0.108], ["W", 0.5159, 0.3438, 0.0497], ["S", 0.1853, 0.0129, 0.9911], ["S", 0.181, 0.0086, 0.1087], ["W", 0.6794, 0.6757, 0.047], ["S", 0.3497, 0.3431, 0.9913], ["S", 0.3494, 0.3456, 0.1091], ["W", 0.8484, 0.0123, 0.0471], ["S", 0.5129, 0.6757, 0.9879], ["S", 0.5166, 0.6787, 0.1072], ["W", 0.6821, 0.1772, 0.0486], ["S", 0.3477, 0.8442, 0.9886], ["S", 0.3497, 0.8423, 0.1072], ["W", 0.8487, 0.5107, 0.0489], ["S", 0.515, 0.1775, 0.9899], ["S", 0.5159, 0.1768, 0.1086], ["W", 0.0167, 0.8432, 0.048], ["S", 0.6815, 0.5085, 0.9891], ["S", 0.6824, 0.5134, 0.1076], ["W", 0.015, 0.3433, 0.0491], ["S", 0.6819, 0.012, 0.9878], ["S", 0.6822, 0.0097, 0.1071], ["O", 0.0422, 0.7959, 0.7255], ["N", 0.4974, 0.2388, 0.4383], ["N", 0.1359, 0.52, 0.37], ["Y", 0.3896, 0.0216, 0.2901], ["O", 0.5253, 0.3482, 0.605], ["O", 0.9526, 0.7559, 0.3905], ["Y", 0.3656, 0.9873, 0.4274], ["Al", 0.0717, 0.4701, 0.3004], ["Al", 0.4555, 0.1238, 0.7681], ["O", 0.2869, 0.0328, 0.6066], ["O", 0.6851, 0.5954, 0.5497], ["Al", 0.5439, 0.7783, 0.6144], ["O", 0.5532, 0.2037, 0.2375], ["N", 0.1636, 0.5743, 0.5391], ["O", 0.8133, 0.0617, 0.3766], ["Y", 0.2361, 0.7765, 0.7286], ["N", 0.4159, 0.8385, 0.5995], ["Y", 0.1411, 0.4922, 0.6359], ["Y", 0.9855, 0.2809, 0.3941], ["Y", 0.5173, 0.6074, 0.4799], ["O", 0.0026, 0.0727, 0.2746], ["Y", 0.2191, 0.5941, 0.4558], ["O", 0.7025, 0.9645, 0.2818], ["O", 0.8489, 0.8097, 0.3089], ["Y", 0.8611, 0.1539, 0.6375], ["O", 0.3901, 0.7362, 0.7767], ["N", 0.9208, 0.8266, 0.6335], ["Y", 0.6601, 0.7037, 0.8132], ["O", 0.9746, 0.3508, 0.6874], ["O", 0.1811, 0.3093, 0.619], ["Y", 0.3928, 0.1707, 0.5418], ["N", 0.2084, 0.3011, 0.879], ["N", 0.4823, 0.531, 0.7634], ["O", 0.8748, 0.7533, 0.8308], ["O", 0.2468, 0.6374, 0.8807], ["O", 0.9688, 0.0788, 0.5724], ["O", 0.3219, 0.4534, 0.4324], ["Y", 0.1274, 0.7208, 0.3559], ["Y", 0.7281, 0.6413, 0.3646], ["O", 0.6137, 0.7938, 0.5466], ["Y", 0.7449, 0.386, 0.5987], ["O", 0.9969, 0.3412, 0.4741], ["Y", 0.0106, 0.7583, 0.2395], ["O", 0.8079, 0.5453, 0.2238], ["N", 0.4341, 0.9853, 0.7197], ["Y", 0.2893, 0.2361, 0.4254], ["Al", 0.98, 0.4437, 0.5261], ["Al", 0.8308, 0.9226, 0.2659], ["O", 0.2473, 0.8713, 0.222], ["O", 0.3668, 0.8673, 0.3557], ["Y", 0.7883, 0.3395, 0.7299], ["O", 0.1624, 0.7579, 0.4401], ["Al", 0.047, 0.8259, 0.4478], ["O", 0.6369, 0.8902, 0.8243], ["N", 0.2052, 0.4299, 0.2759], ["Y", 0.0091, 0.2316, 0.7512], ["N", 0.8276, 0.4587, 0.5127], ["O", 0.6963, 0.6029, 0.4469], ["Y", 0.4837, 0.0476, 0.6417], ["O", 0.9202, 0.1947, 0.8902], ["O", 0.9338, 0.3379, 0.5813], ["O", 0.7615, 0.1242, 0.7494], ["O", 0.4441, 0.7552, 0.4564], ["O", 0.1356, 0.2316, 0.3588], ["O", 0.3936, 0.4535, 0.5369], ["N", 0.6877, 0.9167, 0.6519], ["Al", 0.5209, 0.4984, 0.5835], ["O", 0.5302, 0.0874, 0.8239], ["Y", 0.117, 0.0802, 0.6359], ["O", 0.1443, 0.891, 0.3046], ["O", 0.9121, 0.3502, 0.8025], ["O", 0.3006, 0.1345, 0.7826], ["N", 0.9721, 0.0698, 0.6926], ["Y", 0.7504, 0.3658, 0.2776], ["Y", 0.5986, 0.5224, 0.7003], ["O", 0.6536, 0.4256, 0.3394], ["Y", 0.5751, 0.8883, 0.3821], ["O", 0.363, 0.1575, 0.3473], ["O", 0.2729, 0.5963, 0.6982], ["Y", 0.2061, 0.791, 0.5724], ["Y", 0.8378, 0.8516, 0.5627], ["Y", 0.3275, 0.503, 0.3467], ["O", 0.5518, 0.5085, 0.8634], ["Al", 0.3375, 0.5641, 0.7544], ["Al", 0.9583, 0.7053, 0.6693], ["Y", 0.5953, 0.9118, 0.7376], ["O", 0.6996, 0.2215, 0.6522], ["O", 0.0581, 0.9843, 0.8856], ["Al", 0.7605, 0.1172, 0.3192], ["Al", 0.8309, 0.8853, 0.6817], ["O", 0.5485, 0.6787, 0.365], ["Y", 0.0434, 0.9806, 0.3471], ["O", 0.9443, 0.7767, 0.503], ["O", 0.2037, 0.413, 0.7862], ["N", 0.9186, 0.2863, 0.3039], ["Y", 0.3791, 0.8336, 0.8469], ["Y", 0.749, 0.1267, 0.8348], ["Y", 0.6891, 0.2518, 0.4716], ["Y", 0.523, 0.9243, 0.5218], ["O", 0.5746, 0.3058, 0.7444], ["Al", 0.0751, 0.249, 0.2894], ["Y", 0.1423, 0.2989, 0.5399], ["Al", 0.5443, 0.2541, 0.367], ["Al", 0.039, 0.1353, 0.8736], ["O", 0.7307, 0.7593, 0.7298], ["Al", 0.7941, 0.5977, 0.4995], ["O", 0.3355, 0.9551, 0.5094], ["O", 0.5895, 0.0305, 0.4463], ["Y", 0.3685, 0.3441, 0.8159], ["O", 0.8058, 0.5278, 0.6743], ["O", 0.2171, 0.8423, 0.8068], ["O", 0.2239, 0.1808, 0.503], ["O", 0.0934, 0.6773, 0.6428], ["O", 0.1552, 0.9976, 0.4227], ["Y", 0.0994, 0.4314, 0.8596], ["Y", 0.0802, 0.9314, 0.7948], ["O", 0.6022, 0.1645, 0.5457], ["O", 0.9932, 0.0859, 0.8095], ["O", 0.8582, 0.84, 0.2131], ["O", 0.5225, 0.607, 0.6326], ["N", 0.6173, 0.1523, 0.3353], ["O", 0.0057, 0.5852, 0.2876], ["H", 0.8516, 0.8613, 0.1777], ["H", 0.7458, 0.5463, 0.198], ["H", 0.2861, 0.8607, 0.1903], ["H", 0.536, 0.2074, 0.2016], ["H", 0.9023, 0.7764, 0.866], ["H", 0.5778, 0.4986, 0.8974], ["H", 0.1188, 0.989, 0.9127], ["H", 0.2521, 0.3228, 0.9142]]}, "structure_after_r2scan": {"lattice_angstrom": [[10.97, 0.0, 0.0], [-5.485, 9.5, 0.0], [0.0, 0.0, 26.304]], "sites_fractional": [["W", 0.2379, 0.664, 0.044], ["S", 0.9058, 0.3328, 0.9848], ["S", 0.9048, 0.3318, 0.1044], ["W", 0.4063, 0.9983, 0.0441], ["S", 0.0716, 0.6637, 0.9841], ["S", 0.0721, 0.6654, 0.104], ["W", 0.238, 0.165, 0.0446], ["S", 0.9033, 0.8298, 0.9845], ["S", 0.9064, 0.8298, 0.1029], ["W", 0.4041, 0.498, 0.0446], ["S", 0.0709, 0.1648, 0.9857], ["S", 0.071, 0.1642, 0.1045], ["W", 0.5716, 0.8315, 0.0444], ["S", 0.2377, 0.4976, 0.9846], ["S", 0.2381, 0.4985, 0.1044], ["W", 0.5718, 0.3312, 0.0444], ["S", 0.2399, 0.999, 0.9847], ["S", 0.2388, 0.998, 0.1033], ["W", 0.737, 0.6638, 0.0443], ["S", 0.4053, 0.3316, 0.9851], ["S", 0.405, 0.3314, 0.1043], ["W", 0.9045, 0.9978, 0.0442], ["S", 0.5706, 0.6645, 0.9845], ["S", 0.5712, 0.6647, 0.1042], ["W", 0.739, 0.1652, 0.0443], ["S", 0.4049, 0.8309, 0.9841], ["S", 0.4046, 0.8311, 0.1038], ["W", 0.905, 0.4986, 0.0447], ["S", 0.5729, 0.1653, 0.9844], ["S", 0.5719, 0.1645, 0.104], ["W", 0.0722, 0.8308, 0.0435], ["S", 0.7382, 0.4978, 0.9846], ["S", 0.7376, 0.4977, 0.104], ["W", 0.0717, 0.3318, 0.0448], ["S", 0.7382, 0.9983, 0.9844], ["S", 0.7382, 0.9982, 0.104], ["O", 0.0324, 0.7926, 0.7272], ["N", 0.4785, 0.2455, 0.4415], ["N", 0.1134, 0.5284, 0.3704], ["Y", 0.3651, 0.034, 0.2925], ["O", 0.5129, 0.3578, 0.6077], ["O", 0.9295, 0.7698, 0.3915], ["Y", 0.3447, 0.9931, 0.4301], ["Al", 0.0494, 0.4799, 0.3008], ["Al", 0.4458, 0.1092, 0.7736], ["O", 0.2744, 0.0399, 0.6082], ["O", 0.666, 0.6022, 0.55], ["Al", 0.5276, 0.7846, 0.6142], ["O", 0.5264, 0.2174, 0.2405], ["N", 0.1472, 0.581, 0.5396], ["O", 0.7971, 0.07, 0.3778], ["Y", 0.2241, 0.7687, 0.7303], ["N", 0.4031, 0.8492, 0.6018], ["Y", 0.1247, 0.4921, 0.6371], ["Y", 0.9674, 0.2916, 0.3954], ["Y", 0.497, 0.6156, 0.4809], ["O", 0.9762, 0.081, 0.2754], ["Y", 0.1994, 0.6037, 0.4567], ["O", 0.6753, 0.9697, 0.2862], ["O", 0.8313, 0.8157, 0.3056], ["Y", 0.8465, 0.1559, 0.6385], ["O", 0.3811, 0.727, 0.7781], ["N", 0.9093, 0.8246, 0.6337], ["Y", 0.6528, 0.6974, 0.8118], ["O", 0.9612, 0.3491, 0.6896], ["O", 0.1661, 0.3121, 0.618], ["Y", 0.3791, 0.18, 0.5433], ["N", 0.2121, 0.2953, 0.8777], ["N", 0.4752, 0.5262, 0.7606], ["O", 0.8665, 0.7457, 0.8315], ["O", 0.2344, 0.6276, 0.8845], ["O", 0.9493, 0.0821, 0.5727], ["O", 0.2971, 0.4601, 0.4332], ["Y", 0.1061, 0.7309, 0.3574], ["Y", 0.7057, 0.6501, 0.3655], ["O", 0.5912, 0.7974, 0.5457], ["Y", 0.7307, 0.389, 0.6011], ["O", 0.9748, 0.3449, 0.4753], ["Y", 0.9747, 0.7715, 0.2463], ["O", 0.771, 0.56, 0.231], ["N", 0.4224, 0.9769, 0.7225], ["Y", 0.2722, 0.2451, 0.4273], ["Al", 0.9634, 0.4505, 0.5277], ["Al", 0.8039, 0.9321, 0.2667], ["O", 0.2115, 0.8876, 0.2235], ["O", 0.3454, 0.877, 0.3566], ["Y", 0.7758, 0.3361, 0.7337], ["O", 0.1401, 0.7678, 0.4407], ["Al", 0.0251, 0.8363, 0.4489], ["O", 0.6309, 0.8815, 0.8251], ["N", 0.1822, 0.439, 0.2765], ["Y", 0.9998, 0.2274, 0.7514], ["N", 0.8118, 0.4676, 0.5136], ["O", 0.6759, 0.6112, 0.4474], ["Y", 0.4662, 0.0535, 0.6459], ["O", 0.9205, 0.185, 0.8934], ["O", 0.9168, 0.3427, 0.5825], ["O", 0.7508, 0.1191, 0.7506], ["O", 0.4227, 0.7644, 0.4563], ["O", 0.116, 0.2414, 0.359], ["O", 0.3769, 0.4519, 0.5358], ["N", 0.6803, 0.915, 0.6506], ["Al", 0.5028, 0.502, 0.5831], ["O", 0.5205, 0.0676, 0.8281], ["Y", 0.1023, 0.0837, 0.6333], ["O", 0.1222, 0.9039, 0.3086], ["O", 0.9047, 0.34, 0.8055], ["O", 0.291, 0.1207, 0.7869], ["N", 0.9627, 0.0711, 0.6922], ["Y", 0.7267, 0.3743, 0.2811], ["Y", 0.5927, 0.539, 0.6952], ["O", 0.633, 0.4347, 0.3433], ["Y", 0.5527, 0.8957, 0.3825], ["O", 0.3451, 0.1706, 0.3499], ["O", 0.2622, 0.5932, 0.6984], ["Y", 0.1914, 0.7972, 0.5753], ["Y", 0.8149, 0.8532, 0.5656], ["Y", 0.3045, 0.509, 0.3474], ["O", 0.5525, 0.5, 0.8611], ["Al", 0.329, 0.5577, 0.7533], ["Al", 0.9474, 0.7053, 0.6709], ["Y", 0.5863, 0.9065, 0.7379], ["O", 0.6847, 0.223, 0.6544], ["O", 0.0627, 0.9808, 0.8872], ["Al", 0.7402, 0.1269, 0.3215], ["Al", 0.8237, 0.8882, 0.6816], ["O", 0.5264, 0.6855, 0.3658], ["Y", 0.0178, 0.9919, 0.3498], ["O", 0.9222, 0.7852, 0.5037], ["O", 0.1974, 0.4075, 0.7856], ["N", 0.8972, 0.2953, 0.3049], ["Y", 0.3711, 0.8234, 0.8478], ["Y", 0.7458, 0.1157, 0.8365], ["Y", 0.6734, 0.2596, 0.4732], ["Y", 0.5059, 0.9334, 0.5229], ["O", 0.5639, 0.2902, 0.7538], ["Al", 0.0525, 0.2585, 0.29], ["Y", 0.1225, 0.3018, 0.5396], ["Al", 0.5252, 0.2627, 0.3703], ["Al", 0.0412, 0.1301, 0.8741], ["O", 0.7225, 0.7632, 0.7297], ["Al", 0.7747, 0.6053, 0.5001], ["O", 0.3177, 0.961, 0.5115], ["O", 0.5696, 0.0387, 0.4468], ["Y", 0.3716, 0.3385, 0.8123], ["O", 0.7932, 0.5278, 0.6766], ["O", 0.2065, 0.8317, 0.8089], ["O", 0.2063, 0.1834, 0.5045], ["O", 0.0813, 0.6765, 0.6445], ["O", 0.1341, 0.0077, 0.4237], ["Y", 0.0977, 0.4231, 0.8588], ["Y", 0.0727, 0.9247, 0.796], ["O", 0.5868, 0.1737, 0.5467], ["O", 0.9858, 0.082, 0.8108], ["O", 0.8206, 0.8527, 0.2104], ["O", 0.5041, 0.6126, 0.6314], ["N", 0.5988, 0.164, 0.3372], ["O", 0.981, 0.5944, 0.2887], ["H", 0.8293, 0.8925, 0.1773], ["H", 0.703, 0.5706, 0.2111], ["H", 0.2481, 0.8794, 0.1912], ["H", 0.5024, 0.233, 0.2068], ["H", 0.8935, 0.7536, 0.8668], ["H", 0.5962, 0.4853, 0.8902], ["H", 0.1448, 0.0013, 0.9068], ["H", 0.2694, 0.3218, 0.9104]]}, "definitions": "The barrier for holes is the channel's valence edge less the insulator's, and that for electrons is the insulator's conduction edge less the channel's. By our own rule, the glass's valence edge passes over one filled level for every 20 anions, which in oxides usually puts it 0.2 to 0.7 eV under the highest, and with nitrogen can put it further. Its conduction edge passes over up to as many empty levels that are spread over fewer than ten atoms.", "run_times": ["r²SCAN and HSE06 on the channel in our DFT code, 2 runs (3 to 12 atoms): 22 to 28 s each on 16 vCPUs (AMD EPYC, Intel Xeon).", "melt, quench and vibrations of the glass with PET-MAD, 6 runs (104 atoms): 1,314 to 2,002 s each on 4 vCPUs (AMD EPYC, Intel Xeon).", "r²SCAN relaxation of the glass in our DFT code, 6 runs (104 atoms): 103 to 409 s each on 16 vCPUs (AMD EPYC, Intel Xeon).", "levels of the glass in our DFT code, once with HSE06 and twice with dielectric-dependent PBE0, 6 runs (104 atoms): 169 to 601 s each on 16 vCPUs (AMD EPYC, Intel Xeon).", "melt and quench of the film with PET-MAD, 16 runs (130 atoms): 887 to 4,078 s each on 4 vCPUs (AMD EPYC, Intel Xeon).", "relaxation of the sheet on the film with PET-MAD and D3, 16 runs (166 atoms): 434 to 767 s each on 4 vCPUs (AMD EPYC).", "r²SCAN+rVV10 relaxation of the stack in our DFT code, 16 runs (166 atoms): 81 to 273 s each on 16 vCPUs (AMD EPYC, Intel Xeon)."]}